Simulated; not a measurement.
{"material": "amorphous Al₃₁Hf₂₈Ta₂₄Y₁₇ oxide", "family": "amorphous high-κ oxides", "design": {"base": "Hf", "second": "Y", "second_percent": 17, "third": "Ta", "third_percent": 24, "fourth": "Al", "fourth_percent": 31, "nitrogen": 0}, "nominal_atomic_percent": {"Al": 10.76, "Hf": 9.72, "O": 65.28, "Ta": 8.33, "Y": 5.9}, "method": "One cell of this glass, which learned potentials quenched from the melt and DFT then relaxed. One cell's values scatter about the glass's. Springs kept the hot anions from pairing. So fast a quench leaves more disorder than a real glass has, and the composition may really crystallise or unmix. VASP then calculated the cells in r²SCAN+rVV10 at one k-point, without spin. A cell counts as relaxed if no force is over 0.15 eV/Å. A learned potential proposes how the ions follow a strain or a field, and directions in which it slides are pinned. That can leave one cell's modulus a fifth too high. The moduli are Voigt's averages, an upper bound. Neighbours are counted within 1.32 times the cation's usual distance to its three nearest anions, and their means are over the cations. The mean bond length averages each kind of bond's median. The formation energy is from the elements' crystals and molecules, whose runs had their own cutoff and k-meshes, with no correction. The electrons' responses are plain r²SCAN's. The spectrum is of independent electrons on a finer mesh, with the empty bands raised by HSE06's shift. Tauc's line is fitted where α is 30,000 to 200,000 per cm, and no gap is given where it ends well below the cells' lowest transitions. The index is at 633 nm, from ε∞ in a finite field, with that spectrum's dispersion.", "check_against_measurements": {"summary": "Against measurements on dense films and bulk glasses of oxides and oxynitrides, this method's mean error, and its root-mean-square error in a change, were: density 1% low and 5% (45 cases); Young's modulus 18% low and 21% (29 cases); index 1% high and 3% (34 cases); dielectric constant κ 3% low and 37% (76 cases); Tauc gap 13% low and 23% (31 cases, and 1 with no value). Over amorphous materials of all sorts, they were 1% high and 2% for 50 bond lengths, and 1% high and 13% for 53 coordination numbers. No formation energy or thermal conductivity was compared.", "properties": {"density": {"bar": "met", "least_change_taken_as_resolved": "12%"}, "Young's modulus": {"bar": "missed, with an error in a change of 21% (23% among films), against a bar of 11% and 64% for predicting no change", "least_change_taken_as_resolved": "26%"}, "refractive index": {"bar": "missed, with an error in a change of 4.1% among films, against a bar of 3.5% and 19% for predicting no change", "least_change_taken_as_resolved": "7%"}, "dielectric constant κ": {"bar": "missed, with an error in a change of 37% (45% among films), against a bar of 15% and 90% for predicting no change", "least_change_taken_as_resolved": "57%"}, "Tauc gap": {"bar": "missed, with an error in a change of 23%, against a bar of 9% and 39% for predicting no change", "least_change_taken_as_resolved": "26%"}, "mean bond length": {"bar": "missed, with an error in a change of 2.7% among films, against a bar of 2% and 22% for predicting no change", "least_change_taken_as_resolved": "4%"}, "mean coordination number": {"bar": "missed, with an error in a change of 13% (15% among films), against a bar of 10% and 69% for predicting no change", "least_change_taken_as_resolved": "17%"}}}, "atoms_in_the_cell": {"Al": 12, "Hf": 10, "O": 67, "Ta": 8, "Y": 6}, "density_g_per_cm3": 6.781, "youngs_modulus_gpa": 137.864, "mean_coordination": 5.806, "mean_bond_length_angstrom": 2.043, "formation_energy_ev_per_atom": -3.457, "static_dielectric_constant": 14.591, "refractive_index": 1.972, "tauc_gap_ev": 5.32, "bulk_modulus_gpa": 134.345, "shear_modulus_gpa": 51.869, "electronic_dielectric_constant": 3.779, "hse06_gap_between_levels_at_gamma_ev": 5.225, "failures": [], "structure_from_the_learned_potential": {"cubic_cell_side_angstrom": 10.828, "positions_angstrom": {"Al": [[8.488, 9.289, 5.967], [1.922, 6.196, 3.917], [9.649, 1.44, 1.706], [10.345, 0.07, 9.781], [7.137, 8.739, 8.971], [0.029, 10.592, 4.412], [4.58, 3.657, 1.186], [3.372, 7.689, 6.066], [2.127, 6.997, 0.716], [3.12, 1.011, 5.153], [0.11, 7.636, 5.915], [7.035, 5.994, 10.582]], "Hf": [[5.13, 0.588, 2.773], [7.607, 3.656, 1.838], [2.661, 4.462, 7.008], [6.838, 8.917, 1.778], [7.818, 6.212, 4.489], [4.277, 10.161, 7.903], [10.431, 5.159, 1.766], [7.676, 0.683, 7.672], [4.322, 6.667, 9.13], [1.087, 1.618, 7.119]], "O": [[2.56, 7.047, 2.518], [7.289, 8.121, 5.452], [8.144, 1.871, 0.736], [8.739, 9.267, 1.53], [7.127, 10.453, 9.662], [2.235, 2.61, 5.755], [7.874, 2.429, 6.573], [4.799, 8.906, 6.327], [5.389, 8.437, 8.813], [3.697, 6.355, 7.157], [0.427, 5.526, 3.423], [5.689, 2.293, 1.456], [10.493, 0.991, 5.77], [8.515, 5.274, 2.817], [10.403, 7.077, 0.915], [8.383, 4.844, 0.188], [0.105, 7.941, 7.656], [7.606, 2.47, 3.536], [3.816, 6.738, 0.23], [6.673, 10.166, 3.567], [4.665, 0.993, 9.834], [8.819, 4.914, 8.198], [10.134, 9.152, 5.363], [2.975, 0.506, 6.885], [0.27, 9.367, 3.006], [5.775, 0.478, 7.403], [0.908, 0.092, 8.682], [9.733, 0.836, 3.374], [9.897, 3.208, 1.746], [4.401, 2.086, 4.158], [9.655, 6.464, 5.519], [9.775, 3.498, 4.975], [2.907, 5.068, 4.89], [6.654, 7.479, 3.283], [3.359, 0.407, 1.883], [3.294, 3.057, 0.205], [4.252, 10.458, 4.428], [1.723, 7.528, 5.136], [6.12, 10.679, 1.12], [10.452, 3.034, 7.529], [4.787, 8.92, 2.521], [10.444, 9.116, 9.956], [1.705, 8.854, 0.929], [8.061, 0.145, 5.667], [10.586, 0.249, 0.729], [0.804, 2.336, 10.44], [1.762, 0.109, 4.397], [6.366, 7.343, 0.699], [7.951, 7.316, 9.592], [9.257, 1.066, 8.964], [2.097, 2.96, 8.332], [4.268, 7.408, 4.494], [7.024, 2.442, 9.166], [1.572, 5.208, 0.877], [5.929, 5.522, 9.201], [0.06, 4.787, 9.818], [5.978, 4.775, 1.023], [3.869, 4.367, 2.608], [3.021, 9.801, 9.558], [8.158, 9.41, 7.679], [3.003, 5.025, 9.044], [1.618, 7.289, 9.75], [4.687, 3.885, 6.406], [7.711, 4.965, 5.971], [0.773, 5.288, 6.777], [2.586, 8.724, 7.335], [5.958, 4.988, 4.014]], "Ta": [[5.586, 8.846, 4.556], [10.581, 8.979, 1.251], [8.787, 1.875, 4.901], [4.449, 3.993, 4.455], [9.813, 4.588, 6.548], [1.772, 3.96, 10.139], [1.446, 8.913, 8.811], [6.375, 1.149, 10.513]], "Y": [[2.631, 0.868, 10.735], [6.598, 4.057, 7.572], [2.601, 9.363, 2.985], [4.823, 6.539, 2.259], [9.389, 3.191, 9.637], [10.018, 6.74, 9.357]]}}, "structure_relaxed_by_dft": {"cubic_cell_side_angstrom": 10.812, "positions_angstrom": {"Al": [[8.489, 9.265, 5.965], [1.921, 6.188, 3.916], [9.63, 1.437, 1.704], [10.348, 0.089, 9.769], [7.125, 8.722, 8.965], [0.035, 10.58, 4.402], [4.566, 3.648, 1.182], [3.374, 7.693, 6.058], [2.112, 6.98, 0.715], [3.129, 1.017, 5.145], [0.116, 7.615, 5.899], [7.019, 5.981, 10.565]], "Hf": [[5.144, 0.589, 2.778], [7.595, 3.655, 1.836], [2.655, 4.474, 6.993], [6.829, 8.898, 1.775], [7.799, 6.196, 4.478], [4.272, 10.154, 7.914], [10.417, 5.152, 1.767], [7.659, 0.678, 7.665], [4.304, 6.666, 9.122], [1.094, 1.615, 7.105]], "O": [[2.553, 7.036, 2.514], [7.289, 8.105, 5.444], [8.13, 1.853, 0.732], [8.725, 9.253, 1.501], [7.111, 10.437, 9.638], [2.243, 2.617, 5.745], [7.858, 2.429, 6.564], [4.802, 8.899, 6.331], [5.377, 8.43, 8.809], [3.679, 6.361, 7.155], [0.424, 5.522, 3.429], [5.676, 2.285, 1.439], [10.479, 0.997, 5.755], [8.507, 5.27, 2.813], [10.405, 7.065, 0.919], [8.37, 4.84, 0.186], [0.099, 7.932, 7.636], [7.58, 2.445, 3.517], [3.804, 6.729, 0.233], [6.675, 10.156, 3.56], [4.641, 0.974, 9.809], [8.806, 4.922, 8.194], [10.133, 9.144, 5.359], [2.977, 0.513, 6.877], [0.269, 9.353, 3.008], [5.759, 0.489, 7.378], [0.915, 0.092, 8.655], [9.721, 0.832, 3.368], [9.875, 3.201, 1.734], [4.405, 2.078, 4.161], [9.633, 6.462, 5.494], [9.751, 3.492, 4.955], [2.903, 5.066, 4.887], [6.65, 7.469, 3.275], [3.371, 0.401, 1.887], [3.273, 3.042, 0.216], [4.261, 10.449, 4.431], [1.73, 7.523, 5.129], [6.11, 10.654, 1.116], [10.43, 3.034, 7.509], [4.787, 8.911, 2.525], [10.435, 9.116, 9.942], [1.715, 8.841, 0.925], [8.056, 0.133, 5.664], [10.581, 0.248, 0.736], [0.782, 2.306, 10.393], [1.768, 0.115, 4.391], [6.349, 7.331, 0.694], [7.939, 7.3, 9.583], [9.245, 1.056, 8.939], [2.076, 2.97, 8.308], [4.263, 7.397, 4.489], [7.012, 2.435, 9.152], [1.572, 5.191, 0.88], [5.911, 5.519, 9.188], [0.055, 4.781, 9.817], [5.968, 4.763, 1.013], [3.867, 4.356, 2.609], [3.013, 9.772, 9.557], [8.143, 9.387, 7.673], [3.01, 5.005, 9.037], [1.61, 7.266, 9.736], [4.677, 3.898, 6.404], [7.707, 4.953, 5.971], [0.764, 5.304, 6.768], [2.585, 8.732, 7.315], [5.971, 4.975, 4.006]], "Ta": [[5.581, 8.842, 4.559], [10.575, 8.976, 1.244], [8.768, 1.862, 4.897], [4.445, 3.989, 4.453], [9.786, 4.583, 6.533], [1.766, 3.941, 10.116], [1.437, 8.897, 8.793], [6.356, 1.147, 10.503]], "Y": [[2.613, 0.844, 10.741], [6.58, 4.057, 7.574], [2.607, 9.349, 2.984], [4.81, 6.533, 2.254], [9.369, 3.187, 9.616], [9.999, 6.722, 9.333]]}}, "run_times": ["melt and quench on the learned potential PET-MAD-S 1.6 (with VASP's single points, to correct its pressure), 6 runs (98 to 104 atoms): 5,752 to 6,627 s each on 4 vCPUs (AMD EPYC).", "r²SCAN+rVV10 relaxation in VASP, 6 runs (98 to 104 atoms): 399 to 841 s each on 16 vCPUs (AMD EPYC, Intel Xeon).", "r²SCAN response to a field in VASP, 4 runs (98 to 104 atoms): 1,575 to 1,938 s each on 16 vCPUs (AMD EPYC).", "r²SCAN+rVV10 force constants in VASP, 4 runs (98 to 104 atoms): 710 to 1,084 s each on 16 vCPUs (AMD EPYC).", "r²SCAN+rVV10 elastic constants in VASP, 5 runs (98 to 104 atoms): 1,035 to 1,291 s each on 16 vCPUs (AMD EPYC).", "HSE06 levels in VASP, 4 runs (98 to 104 atoms): 269 to 361 s each on 16 vCPUs (AMD EPYC, Intel Xeon).", "r²SCAN optical spectrum in VASP, 4 runs (98 to 104 atoms): 547 to 1,078 s each on 16 vCPUs (AMD EPYC, Intel Xeon).", "r²SCAN+rVV10 elastic constants in VASP, with no result: 1,054 s on 16 vCPUs (AMD EPYC)."]}